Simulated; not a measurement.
{"formula": "PbSn5Cl12", "space_group": "C2/m", "property": "orbital make-up of the electronic states", "method": {"name": "r²SCAN+rVV10, with Löwdin's projections of the states", "program": "our DFT code", "known_error": "In our tests on 61 crystals, our DFT code and VASP agreed within 0.05 eV on a centre and 1 point on a share nine times in ten, but another choice of orbitals often changes a share by 10 to 60% of itself, and typically moves a centre by 0.1 eV, or by 0.3 for an early metal's d and 0.7 for a metal's p."}, "notes": ["Our DFT code projects the states on free atoms' orbitals, made orthogonal by Löwdin's method, and our own script averages over energy, so counts and shares are approximate.", "A shell's centre is the mean energy of the middle 80% of its filled states, over all its element's atoms, and its marks are the means around their 10% and 90% points. Its count includes its share of the bonds, so a formally empty shell has one too.", "Energies are from the valence-band top, and states are counted down to −17 eV. A shell may have gaps between its marks, so its centre is a mean and needn't be a level. Weight in a distant band can pull a mark far out, and the centre too.", "The shares of the highest filled and the lowest empty state are means over any states that are degenerate with them. Those within 0.3 eV can differ, since a flatter band nearby can outweigh that state.", "The rest of the states lies in shells that aren't named, such as most elements' outer s, or in no orbital, as between the atoms.", "These states are calculated without spin–orbit coupling, which would split Pb 6p and Sn 5p.", "The remaining notes are on the crystal's structure and ground state.", "Without spin–orbit coupling, the gap in r²SCAN+rVV10 of a halide of Tl or Pb is typically about 10% too narrow."], "structure": {"cell": {"a": 7.444, "b": 12.893, "c": 11.312, "beta": 102.68}, "sites": [["Pb", "2a", 0, 0, 0], ["Sn", "2d", 0, 0.5, 0.5], ["Sn", "4g", 0, 0.3333, 0], ["Sn", "4h", 0, 0.1667, 0.5], ["Cl", "4i", 0.1238, 0, 0.3687], ["Cl", "4i", 0.2939, 0, 0.8682], ["Cl", "8j", 0.1231, 0.3329, 0.3705], ["Cl", "8j", 0.2128, 0.1691, 0.1315]], "relaxed_in": "r²SCAN+rVV10", "starting_structure": "a calculated one from the Alexandria database"}, "values": {"filled_shells": {"Pb 6s": {"electrons_per_atom": 2.0, "centre_eV": -6.6, "lower_mark_eV": -8.0, "upper_mark_eV": -1.1}, "Pb 6p": {"electrons_per_atom": 1.2, "centre_eV": null, "lower_mark_eV": null, "upper_mark_eV": -2.6}, "Sn 5s": {"electrons_per_atom": 2.0, "centre_eV": -4.61, "lower_mark_eV": -7.1, "upper_mark_eV": -0.3}, "Sn 5p": {"electrons_per_atom": 1.3, "centre_eV": null, "lower_mark_eV": null, "upper_mark_eV": -2.7}, "Cl 3p": {"electrons_per_atom": 5.4, "centre_eV": -2.68, "lower_mark_eV": -4.5, "upper_mark_eV": -1.0}}, "shares_within_0.3_eV_of_the_valence_band_top_percent": {"Cl 3p": 66, "Sn 5s": 32, "the rest": 1}, "shares_within_0.3_eV_of_the_conduction_band_bottom_percent": {"Sn 5p": 80, "Pb 6p": 4, "Cl 3p": 3, "the rest": 12}, "shares_of_the_highest_filled_state_percent": {"Cl 3p": 66, "Sn 5s": 33, "the rest": 1}, "shares_of_the_lowest_empty_state_percent": {"Sn 5p": 84, "Pb 6p": 2, "Cl 3p": 1, "the rest": 13}}, "ground_state": {"method": "r²SCAN+rVV10", "program": "our DFT code", "energy_above_hull_meV_per_atom": 97, "magnetic_order": "none"}, "notes_on_the_results": {"notes": ["Part of Pb 6p lies far down, among the s bands, which pull its lower mark down to −14.9 eV, and can pull its centre too, which comes out at −5.09 eV, so neither is given as a value.", "Part of Sn 5p lies far down, among the s bands, which pull its lower mark down to −15.0 eV, and can pull its centre too, which comes out at −5.03 eV, so neither is given as a value."]}, "run_times": {"this_property": ["Our DFT code, r²SCAN+rVV10 single point with density of states (18 atoms, 48 k-points, 405-point k-mesh for the density of states): 38 s on 16 vCPUs (Intel Xeon)."]}}